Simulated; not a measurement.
{"formula": "W3B2", "space_group": "P4/mbm", "property": "surface energy and work function", "of": {"face": "(1 0 0)", "termination": "W, with B at 0.31 Å beneath it as cut"}, "method": {"name": "r²SCAN on a slab", "program": "dft", "known_error": "In our r²SCAN tests, work functions were 0.2 eV too low on average and up to 0.7 (37 faces of 16 crystals), and five elements' mean surface energies within 21% of measurement; compounds' are untested."}, "notes": ["The surface stress is rough: in our test on one face of a metal, it went from 0.8 to 1.9 N/m with the mesh and the thickness.", "The cut breaks 42.0 W–W (2.74 to 3.17 Å) and 31.5 W–B (2.41 Å) bonds per nm², for the two new faces together.", "The slab is bare and stoichiometric. A learned potential (PET-OMat) chose its cut and starting positions, from which r²SCAN relaxed it. A reconstruction may have been missed, and no other thickness was tried.", "The values leave out spin–orbit coupling."], "structure": {"cell": {"a": 6.029, "c": 3.158}, "sites": [["W", "2a", 0, 0, 0], ["W", "4h", 0.1688, 0.6688, 0.5], ["B", "4g", 0.3828, 0.8828, 0]], "relaxed_in": "r²SCAN", "starting_structure": "a calculated one, made by putting other elements into a structure from the Materials Project or the Crystallography Open Database and relaxing it with the learned potential PET-OMat", "slab": {"atoms": 30, "thickness_A": 18.1, "surface_cell": {"a": 3.16, "b": 6.03, "gamma": 90.0}}}, "values": {"surface_energy_J_per_m2": 3.29, "work_function_eV": 4.71, "tensile_surface_stress_averaged_over_directions_N_per_m": 4.1, "outer_atoms_move_out_from_slab_middle_A": {"W": -0.21}}, "ground_state": {"method": "r²SCAN", "program": "dft", "energy_above_hull_meV_per_atom": 34, "magnetic_order": "none"}, "run_times": {"this_property": ["The learned potential PET-OMat, first guess at the structure, which DFT may not use (10 atoms): 11 s on 4 vCPUs (AMD EPYC).", "The learned potential PET-OMat, screening and relaxations of candidate slabs, 3 runs (at most 112 atoms): from 39 s (1 face) to 4.8 min (11 faces) on 16 vCPUs (AMD EPYC), summing to 6.2 min.", "r²SCAN relaxation in a fixed cell, 4 runs (cell with vacuum): from 23 s (30 atoms, 60 k-points, 6 steps) to 1.7 min (60 atoms, 30 k-points, 7 steps) on 16 vCPUs, summing to 3.4 min.", "r²SCAN single point, 6 runs: from 29 s (10 atoms, 1,782 k-points) to 4.7 min (50 atoms, 63 k-points, cell with vacuum) on 4 vCPUs, summing to 11 min.", "r²SCAN single point, 2 runs: 48 s (20 atoms, 1,008 k-points) and 82 s (60 atoms, 63 k-points, cell with vacuum) on 16 vCPUs (Intel Xeon).", "Together these used 3.9 vCPU-hours.", "These runs were for 4 cuts of its faces together."]}}